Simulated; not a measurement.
{"formula": "Ti3NiRu2", "space_group": "P4/mmm", "property": "orbital make-up of the electronic states", "method": {"name": "r²SCAN, with Löwdin's projections of the states", "program": "our DFT code", "known_error": "In our tests on 61 crystals, our DFT code and VASP agreed within 0.05 eV on a centre and 1 point on a share nine times in ten, but another choice of orbitals often changes a share by 10 to 60% of itself, and typically moves a centre by 0.1 eV, or by 0.3 for an early metal's d and 0.7 for a metal's p."}, "notes": ["Our DFT code projects the states on free atoms' orbitals, made orthogonal by Löwdin's method, and our own script averages over energy, so counts and shares are approximate.", "A shell's centre is the mean energy of the middle 80% of its filled states, over all its element's atoms, and its marks are the means around their 10% and 90% points. Its count includes its share of the bonds, so a formally empty shell has one too.", "Energies are from the Fermi level, and states are counted down to −12 eV, or −17 for Ti 3d. A shell may have gaps between its marks, so its centre is a mean and needn't be a level. Weight in a distant band can pull a mark far out, and the centre too.", "Densities of states are of both spins, and are converged to about 5%, except beside narrow peaks and in dips. Those at the Fermi level are averaged over about 0.1 eV, so beside a steep edge they take in its tail.", "The rest of the states lies in shells that aren't named, such as most elements' outer s, or in no orbital, as between the atoms. Most metals' empty p shells aren't projected on, so their neighbours' counts and shares take in part of that weight.", "The remaining notes are on the crystal's structure and ground state.", "r²SCAN can give a metal moments that are too large, or that the real one lacks, and can choose the wrong order."], "values": {"filled_shells": {"Ti 3d": {"electrons_per_atom": 2.8, "centre_eV": -2.55, "lower_mark_eV": -4.5, "upper_mark_eV": -0.5}, "Ni 3d": {"electrons_per_atom": 8.7, "centre_eV": -2.71, "lower_mark_eV": -3.9, "upper_mark_eV": -1.4}, "Ru 4d": {"electrons_per_atom": 7.4, "centre_eV": -3.08, "lower_mark_eV": -4.6, "upper_mark_eV": -1.6}}, "states_at_the_fermi_level_per_eV_per_atom": 0.45, "mean_states_per_eV_per_atom_in_ranges_from_the_fermi_level": {"−1.5 to 0 eV": 0.56, "−0.3 to 0 eV": 0.59, "0 to 0.3 eV": 0.41, "0 to 1.5 eV": 1.31}, "shares_at_the_fermi_level_percent": {"Ti 3d": 60, "Ni 3d": 11, "Ru 4d": 11, "the rest": 18}, "states_at_the_fermi_level_per_eV_per_atom_of_its_element": {"Ti 3d": 0.54, "Ni 3d": 0.31, "Ru 4d": 0.15}}, "structure": {"cell": {"a": 3.067, "c": 8.996}, "sites": [["Ti", "1a", 0, 0, 0], ["Ti", "2g", 0, 0, 0.3383], ["Ni", "1d", 0.5, 0.5, 0.5], ["Ru", "2h", 0.5, 0.5, 0.1711]], "relaxed_in": "r²SCAN", "starting_structure": "a calculated one from the Alexandria database"}, "ground_state": {"method": "r²SCAN", "program": "our DFT code", "energy_above_hull_meV_per_atom": 28, "magnetic_order": "antiferromagnetic"}, "notes_on_the_results": {"notes": ["Within 1.5 eV of the Fermi level the density of states, per eV and atom and averaged over about 0.1 eV, is highest (2.51) at +1.20 eV. Within 1.5 eV of the Fermi level it is lowest (0.33) at −0.75 eV."]}, "run_times": {"this_property": ["Our DFT code, r²SCAN single point with density of states (12 atoms, 9×9×9 k-mesh, 16×16×16 k-mesh for the density of states, spin-polarised): 46 s on 16 vCPUs (AMD EPYC)."]}}